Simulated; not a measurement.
{"series": "Loss of Cl from HfCl2Z2 as a radical, in the gas", "what_changes": "the ligand Z, which stays", "about": "These values are gathered from the members' own records, and the series may have further members that aren't given here. A pair of members is compared in the methods that have both. The methods disagree on it if two put it in opposite orders, each by more than any stated margin, and it's otherwise too close to tell if one is within that margin. Signs are counted likewise. A percentage is null where the mean size is within the margin. Agreement between methods doesn't show that they're right.", "quantities": [{"quantity": "the reaction's enthalpy at 298 K, in kJ/mol", "methods_and_checks": ["Single points, in Gaussian bases, on PBE0-D3(BJ) structures, with shared vibrational and spin–orbit terms. CCSD(T) is in a triple-zeta basis, with MP2's correction to quadruple zeta. A member may never have been made. The check that follows covers only the members that are marked as within it. On 30 measured transition metals' bond enthalpies (nearly all to F, Cl or methyl, and none of them to Zr or Hf), ωB97M-V is off by a mean of 18 kJ/mol (4.8%), and passes the marks that were set beforehand."], "members": [{"member": "HfCp2Cl2 (Z = Cp)", "ωB97M-V": 452.6, "PBE0-D3(BJ)": 444.1, "r²SCAN-D4": 446.5, "ωB97M(2)": 452.1, "CCSD(T)": 448.6}, {"member": "HfF2Cl2 (Z = F)", "ωB97M-V": 509.6, "PBE0-D3(BJ)": 502.2, "r²SCAN-D4": 509.0, "ωB97M(2)": 505.9, "CCSD(T)": 506.9}, {"member": "HfCl2(NH2)2 (Z = NH2, amido)", "ωB97M-V": 520.7, "PBE0-D3(BJ)": 511.7, "r²SCAN-D4": 515.9, "ωB97M(2)": 517.3, "CCSD(T)": 515.0}, {"member": "HfCl2(NMe2)2 (Z = NMe2, dimethylamido)", "ωB97M-V": 532.6, "PBE0-D3(BJ)": 521.5, "r²SCAN-D4": 526.1, "ωB97M(2)": 529.5, "CCSD(T)": 525.5}, {"member": "HfCl2(OH)2 (Z = OH, hydroxo)", "ωB97M-V": 513.9, "PBE0-D3(BJ)": 505.7, "r²SCAN-D4": 510.9, "ωB97M(2)": 509.1, "CCSD(T)": 509.3}, {"member": "HfCl2(OiPr)2 (Z = OiPr, isopropoxo)", "ωB97M-V": 520.8, "PBE0-D3(BJ)": 512.7, "r²SCAN-D4": 515.5, "ωB97M(2)": 516.3, "CCSD(T)": 516.1}], "agreement": {"margin": 4.0, "all methods": {"on_each_member's_sign": {"agree": 6, "disagree": 0}, "on_each_pair's_order": {"agree": 13, "disagree": 0, "too_close_to_tell": 2}}, "PBE0-D3(BJ) against ωB97M-V": {"on_each_member's_sign": {"agree": 6, "disagree": 0}, "on_each_pair's_order": {"agree": 13, "disagree": 0, "too_close_to_tell": 2}, "mean_difference": -8.72, "mean_absolute_difference_as_percent_of_the_mean_size": 1.7, "mean_absolute_difference_in_changes_between_members_as_percent_of_their_mean_size": 4.9}, "r²SCAN-D4 against ωB97M-V": {"on_each_member's_sign": {"agree": 6, "disagree": 0}, "on_each_pair's_order": {"agree": 13, "disagree": 0, "too_close_to_tell": 2}, "mean_difference": -4.38, "mean_absolute_difference_as_percent_of_the_mean_size": 0.9, "mean_absolute_difference_in_changes_between_members_as_percent_of_their_mean_size": 8.9}, "ωB97M(2) against ωB97M-V": {"on_each_member's_sign": {"agree": 6, "disagree": 0}, "on_each_pair's_order": {"agree": 13, "disagree": 0, "too_close_to_tell": 2}, "mean_difference": -3.33, "mean_absolute_difference_as_percent_of_the_mean_size": 0.7, "mean_absolute_difference_in_changes_between_members_as_percent_of_their_mean_size": 5.9}, "CCSD(T) against ωB97M-V": {"on_each_member's_sign": {"agree": 6, "disagree": 0}, "on_each_pair's_order": {"agree": 13, "disagree": 0, "too_close_to_tell": 2}, "mean_difference": -4.8, "mean_absolute_difference_as_percent_of_the_mean_size": 0.9, "mean_absolute_difference_in_changes_between_members_as_percent_of_their_mean_size": 6.2}}}, {"quantity": "the length of the bond that breaks, in Å", "methods_and_checks": ["Relaxed in PBE0-D3(BJ), in the DFT code. On 33 measured gas-phase bond lengths, PBE0-D3(BJ) is off by a mean of 0.009 Å (0.5%), and passes the marks that were set beforehand."], "members": [{"member": "HfCp2Cl2 (Z = Cp)", "PBE0-D3(BJ)": 2.399}, {"member": "HfF2Cl2 (Z = F)", "PBE0-D3(BJ)": 2.317}, {"member": "HfCl2(NH2)2 (Z = NH2, amido)", "PBE0-D3(BJ)": 2.344}, {"member": "HfCl2(NMe2)2 (Z = NMe2, dimethylamido)", "PBE0-D3(BJ)": 2.362}, {"member": "HfCl2(OH)2 (Z = OH, hydroxo)", "PBE0-D3(BJ)": 2.341}, {"member": "HfCl2(OiPr)2 (Z = OiPr, isopropoxo)", "PBE0-D3(BJ)": 2.352}]}]}